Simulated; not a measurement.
{"formula": "Nb2Pd9Bi", "space_group": "P4/mmm", "property": "electric field gradients and quadrupole couplings", "method": {"name": "r²SCAN", "program": "dft", "known_error": "In our tests on 74 crystals, 83 quadrupole couplings of various elements lay typically 10% from the measured ones, and within 25% four times in five, though small ones can be far off."}, "notes": ["Spin–orbit coupling is left out, which can move the gradients at and beside Bi. In our tests it moved some heavy elements' by next to nothing, and Bi's in Bi₂Se₃ by over half."], "caution": "Some of these results are doubtful; see the notes after them.", "values": {"sites": null}, "structure": {"cell": {"a": 3.976, "c": 12.19}, "sites": [["Nb", "2g", 0, 0, 0.334], ["Pd", "1c", 0.5, 0.5, 0], ["Pd", "2e", 0, 0.5, 0.5], ["Pd", "2h", 0.5, 0.5, 0.3437], ["Pd", "4i", 0, 0.5, 0.1864], ["Bi", "1a", 0, 0, 0]], "relaxed_in": "r²SCAN", "starting_structure": "a calculated one from the Alexandria database"}, "ground_state": {"method": "r²SCAN", "program": "dft", "energy_above_hull_meV_per_atom": 54, "magnetic_order": "none"}, "notes_on_the_results": {"notes": ["The gradients are for atoms at rest. Vzz is the tensor's principal value of largest size, in 10²¹ V/m², and η its asymmetry. C_Q is the size of eQVzz/h, for ²⁰⁹Bi, which has spin 9/2 and Q = −422 mb (arXiv:2503.19488). A site's number counts its element's sites in the structure's order. None is given as a value, since a gradient at Bi didn't settle.", "The gradient at Bi didn't settle, since its Vzz of about −0.01 changes by 0.54 on a coarser mesh of k-points.", "Vzz at other sites: Nb −0.04, Pd1 −9.01, Pd2 −7.48, Pd3 −8.33, Pd4 −8.41. Vzz at Nb is unsure, since it changes much with the k-points.", "At another element's site that isn't called unsure, a coarser mesh of k-points may change the gradient by up to a quarter, or by 0.04 × 10²¹ V/m² where it is small."]}, "run_times": {"this_property": ["r²SCAN single point with electric field gradients (12 atoms, 972 k-points, 800 eV cutoff): 62 s on 16 vCPUs (Intel Xeon).", "r²SCAN single point with electric field gradients (12 atoms, 486 k-points, 800 eV cutoff): 2.1 min on 4 vCPUs (Intel Xeon).", "Together these used 25 vCPU-minutes."]}}